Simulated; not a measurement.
{"formula": "TaP4", "space_group": "C2/c", "property": "relaxed structure and formation energy", "method": {"name": "r²SCAN", "program": "dft", "known_error": "On compounds other than oxides and halides in our tests, it missed measured formation enthalpies by 0.06 eV per atom and volumes by 1.6% on average. Its competing phases and elements may have used any of our builds. Put on one zero, their energies agreed within 0.13 meV per atom in nine of ten, but about one magnetic run in fifty ended in another state."}, "notes": ["A learned potential took the relaxation's first steps, and DFT finished it. No distortion of lower symmetry was looked for, except any that an order of spins or orbitals brings, so the crystal may be unstable against one.", "The values with spin–orbit coupling rest on a further run, with no atom moved. All the others leave it out.", "The hull is built from a list of measured and predicted phases of these elements, in the same method. Most of those were relaxed by a learned potential and then loosely by DFT, which in a few left the potential's cell as it was.", "In our tests the cohesive energies of 22 transition metals missed by 0.4 eV per atom on average, and a compound carries its elements' errors in proportion.", "The states at the Fermi level are averaged over about 0.1 eV.", "A label such as P1 counts that element's sites, in the structure's order.", "The formation energy is relative to bcc Ta and black P (measured enthalpies usually start from red P or else from white P, which lies higher).", "Our list of phases has no other structure of this formula, so none was compared."], "structure": {"cell": {"a": 5.391, "b": 11.426, "c": 6.008, "beta": 110.95}, "sites": [["Ta", "4e", 0, 0.0631, 0.25], ["P", "8f", 0.2198, 0.4071, 0.3168], ["P", "8f", 0.222, 0.273, 0.8123]], "relaxed_in": "r²SCAN", "before_relaxation": {"source": "a calculated one from the Open Quantum Materials Database", "space_group": "C2/c", "cell": {"a": 5.408, "b": 11.468, "c": 5.995, "beta": 110.82}, "sites": [["Ta", "4e", 0, 0.0622, 0.25], ["P", "8f", 0.2196, 0.4058, 0.3166], ["P", "8f", 0.2224, 0.2741, 0.8119]]}}, "values": {"formation_energy_eV_per_atom": -0.378, "energy_above_hull_meV_per_atom": 75, "cohesive_energy_eV_per_atom": 4.68, "band_gap_eV": 0.0, "states_at_fermi_level_per_eV_per_atom": 0.34, "unenhanced_sommerfeld_coefficient_mJ_per_K2_per_mol_of_atoms": 0.79, "density_g_per_cm3": 5.86, "volume_Å3_per_atom": 17.28, "magnetic_order": "none", "formation_energy_with_spin_orbit_eV_per_atom": -0.375, "band_gap_with_spin_orbit_eV": 0.0, "states_at_fermi_level_with_spin_orbit_per_eV_per_atom": 0.33, "dimensions_of_bonding": 3, "is_polar": false, "nearest_neighbours_Å": {"P–P": 2.21, "Ta–P": 2.46}, "neighbours": {"Ta": "6 P (2 at 2.46, 2 at 2.51 and 2 at 2.52 Å) and 2 Ta at 3.33 Å [TaP₆ octahedron, angles 83 to 96°]", "P1": "2 P at 2.21 and 2.26 Å and 2 Ta at 2.46 and 2.52 Å", "P2": "3 P (1 at 2.23, 1 at 2.24 and 1 at 2.26 Å) and 1 Ta at 2.51 Å"}, "lowest_mixture_of_other_formulas": [{"formula": "TaP2", "space_group": "C2/m", "share_of_atoms": 0.6, "formation_energy_eV_per_atom": -0.754, "structure_is_by_analogy": true}, {"formula": "P", "share_of_atoms": 0.4}], "energy_above_that_mixture_meV_per_atom": 75}, "notes_on_the_results": {"notes": ["Through its 6 P, Ta shares edges with 2 Ta.", "The relaxed crystal is itself among the listed phases, one built by analogy with a form of VP₄.", "No lower state came from starting with parallel or opposed spins."]}, "run_times": {"relaxation_and_ground_state": ["The learned potential PET-MAD, first guess at the structure, which DFT may not use (10 atoms): 16 s on 4 vCPUs (AMD EPYC).", "r²SCAN single point, 4 runs (10 atoms): from 9 s (240 k-points, light settings) to 14 s (48 k-points, spin-polarised) on 4 vCPUs, summing to 42 s.", "r²SCAN single point, 8 runs: from 7 s (10 atoms, 240 k-points, spin-polarised, light settings) to 29 s (20 atoms, 120 k-points, spin-polarised, light settings) on 16 vCPUs, summing to 1.9 min.", "r²SCAN relaxation (10 atoms, 240 k-points, 5 steps): 6 s on 16 vCPUs (AMD EPYC).", "r²SCAN single point with band energies (10 atoms, 288 k-points, bands at 366 k-points): 8 s on 16 vCPUs (AMD EPYC).", "r²SCAN single point with density of states (10 atoms, 108 k-points, 864-point k-mesh for the density of states): 8 s on 16 vCPUs (AMD EPYC).", "r²SCAN+SOC single point with density of states (10 atoms, 108 k-points, 864-point k-mesh for the density of states): 18 s on 16 vCPUs (AMD EPYC).", "Together these used 44 vCPU-minutes."]}}